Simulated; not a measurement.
{"formula": "CaHf(PO4)2", "space_group": "Pnma", "property": "electric field gradients and quadrupole couplings", "method": {"name": "r²SCAN", "program": "dft", "known_error": "In our tests on 74 crystals, 83 quadrupole couplings of various elements lay typically 10% from the measured ones, and within 25% four times in five, though small ones can be far off."}, "notes": ["The gradients are for atoms at rest. Vzz is the tensor's principal value of largest size. A coupling is the size of eQVzz/h, for the isotope's tabulated quadrupole moment Q (Stone, IAEA, INDC(NDS)-0833, 2021). A site's number counts its element's sites in the structure's order.", "Spin–orbit coupling is left out, which can move the gradients at and beside Hf. In our tests it moved some heavy elements' by next to nothing, and Bi's in Bi₂Se₃ by over half.", "The remaining notes are on the crystal's structure and ground state.", "The gap in r²SCAN is typically 20 to 30% too narrow, by our tests."], "values": {"sites": {"Ca": {"Vzz_1e21_V_per_m2": -4.7, "asymmetry": 0.7, "isotope": "43Ca", "quadrupole_coupling_size_MHz": 4.64, "highest_NQR_line_MHz": 0.942}, "Hf": {"Vzz_1e21_V_per_m2": -14.9, "asymmetry": 0.67, "isotope": "177Hf", "quadrupole_coupling_size_MHz": 1216, "highest_NQR_line_MHz": 248}, "P1": {"Vzz_1e21_V_per_m2": -1.6, "asymmetry": 0.47}, "P2": {"Vzz_1e21_V_per_m2": -1.54, "asymmetry": 0.51}, "O1": {"Vzz_1e21_V_per_m2": 9.51, "asymmetry": 0.1, "Vzz_axis": "towards a neighbouring P", "isotope": "17O", "quadrupole_coupling_size_MHz": 5.89, "highest_NQR_line_MHz": 1.76}, "O2": {"Vzz_1e21_V_per_m2": 8.16, "asymmetry": 0.18, "Vzz_axis": "towards a neighbouring P", "isotope": "17O", "quadrupole_coupling_size_MHz": 5.05, "highest_NQR_line_MHz": 1.51}, "O3": {"Vzz_1e21_V_per_m2": 8.88, "asymmetry": 0.2, "Vzz_axis": "towards a neighbouring P", "isotope": "17O", "quadrupole_coupling_size_MHz": 5.49, "highest_NQR_line_MHz": 1.64}, "O4": {"Vzz_1e21_V_per_m2": 9.43, "asymmetry": 0.14, "Vzz_axis": "towards a neighbouring P", "isotope": "17O", "quadrupole_coupling_size_MHz": 5.84, "highest_NQR_line_MHz": 1.74}, "O5": {"Vzz_1e21_V_per_m2": 7.4, "asymmetry": 0.44, "Vzz_axis": "at 15° to its shortest bond (to P)", "isotope": "17O", "quadrupole_coupling_size_MHz": 4.58, "highest_NQR_line_MHz": 1.33}, "O6": {"Vzz_1e21_V_per_m2": 9.93, "asymmetry": 0.08, "Vzz_axis": "towards a neighbouring P", "isotope": "17O", "quadrupole_coupling_size_MHz": 6.15, "highest_NQR_line_MHz": 1.84}}}, "structure": {"cell": {"a": 6.218, "b": 6.709, "c": 14.532}, "sites": [["Ca", "4c", 0.0549, 0.25, 0.1482], ["Hf", "4c", 0.1762, 0.25, 0.6092], ["P", "4c", 0.0443, 0.25, 0.3843], ["P", "4c", 0.1324, 0.25, 0.8527], ["O", "4c", 0.1716, 0.25, 0.749], ["O", "4c", 0.1846, 0.25, 0.2982], ["O", "4c", 0.2002, 0.25, 0.4676], ["O", "4c", 0.3436, 0.25, 0.9042], ["O", "8d", 0.0167, 0.5769, 0.119], ["O", "8d", 0.108, 0.5683, 0.6126]], "relaxed_in": "r²SCAN", "starting_structure": "a guess, made by putting other elements into another crystal's structure, and relaxing or resizing it with learned potentials"}, "ground_state": {"method": "r²SCAN", "program": "dft", "energy_above_hull_meV_per_atom": 0, "magnetic_order": "none"}, "notes_on_the_results": {"notes": ["By Löwdin's projections, O1's p orbital along the axis of Vzz holds 1.55 electrons, and the two across it 1.77 each on average; O4's p orbital along the axis of Vzz holds 1.54 electrons, and the two across it 1.77 each on average; O6's p orbital along the axis of Vzz holds 1.54 electrons, and the two across it 1.78 each on average. These counts move charge from anions to cations, so they compare only between sites with like neighbours, and to about 0.03 electron. In our tests such counts followed large changes of a gradient, but not always those of about 10%."]}, "run_times": {"this_property": ["r²SCAN single point with electric field gradients (48 atoms, 64 k-points): 24 s on 16 vCPUs (Intel Xeon).", "r²SCAN single point (48 atoms, 64 k-points): 48 s on 16 vCPUs (Intel Xeon).", "Together these used 19 vCPU-minutes."]}}